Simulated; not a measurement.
{"formula": "Fe", "space_group": "Im-3m", "property": "sound speeds, the Debye temperature, and rough estimates of the thermal conductivity", "method": {"name": "Christoffel's equation for sound, starting from the crystal as relaxed in BEEF-vdW", "program": "VASP 6.6.1", "in_general": "The elastic constants, from strained cells in the ground state's own method, give the speeds and the Debye temperature. Cahill's model gives the conductivity of a glass, and Slack's formula a rough one for the crystal, with no scattering calculated and the anharmonicity guessed from Poisson's ratio. In our test on 51 measured crystals, with r²SCAN's elastic constants, Slack's was typically off by a factor of 2.6, either way. The ground state's own program gives the stresses. Our own scripts fit the elastic constants to them, and apply the published formulas."}, "values": {"longitudinal_sound_speed_of_a_polycrystal_in_km/s": null, "shear_sound_speed_of_a_polycrystal_in_km/s": null, "Debye_mean_of_the_sound_speeds_in_km/s": null, "highest_sound_speed_in_any_direction_in_km/s": null, "lowest_sound_speed_in_any_direction_in_km/s": null, "acoustic_impedance_of_a_polycrystal_in_MRayl": null, "Debye_temperature_from_the_elastic_constants_in_K": null, "least_lattice_thermal_conductivity_at_300_K_by_Cahill's_model_in_W/(m_K)": null, "lattice_thermal_conductivity_at_300_K_by_Slack's_formula_in_W/(m_K)": null}, "structure": {"cell": {"a": 2.858}, "sites": [["Fe", "2a", 0, 0, 0]], "relaxed_in": "BEEF-vdW", "starting_structure": "a measured one from the Crystallography Open Database"}, "notes_on_the_results": {"notes": ["Sound, from the elastic constants by VASP's BEEF-vdW: not settled. A strained cell lies 0.8 meV per atom lower than it would if its stress were linear in the strain, so the stresses give no reliable elastic constants. That can happen where a strain lets an open shell's orbitals or spins settle into another state, or where the crystal is near an instability."]}, "run_times": {"this_calculation": ["The learned potential PET-OMat, finite-difference Hessian to precondition DFT's relaxation, 3 runs (1 atom): 1 s each on 4 vCPUs (AMD EPYC), summing to 3 s.", "VASP, BEEF-vdW relaxation in a fixed cell for the elastic constants, 2 runs (1 atom, 33×33×33 k-mesh, spin-polarised, 1 step): 78 s to 3.8 min each on 16 vCPUs (Intel Xeon).", "VASP, BEEF-vdW relaxation in a fixed cell for the elastic constants (1 atom, 33×33×33 k-mesh, spin-polarised, 1 step): 3.5 min on 32 vCPUs (AMD EPYC).", "Together these used 3.2 vCPU-hours."]}}